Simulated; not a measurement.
{"formula": "Pt3Sb", "space_group": "Cmmm", "property": "optical response and colour of a metal", "method": {"name": "r²SCAN", "program": "dft", "known_error": "In our tests on 21 metals, its reflectance near 633 nm missed the measured one by 4 percentage points in the median, but by 19 to 28 in copper, TiN and AuAl₂, and in an earlier test by 38 in VN."}, "notes": ["The spectrum is that of independent particles, without local fields or spin–orbit coupling. The free electrons' damping isn't calculated, but taken as 0.1 eV. The transitions between bands are smeared by 0.1 eV, and their lifetimes, which would smooth peaks and dips, are left out.", "A reflectance is a flat surface's at normal incidence, and the colour is that of its mirror reflection in daylight. They and ε are means over polarisations. The film is free-standing and has that mean ε, and the sunlight is AM1.5G. The sphere is far smaller than the wavelength, and a value for a range is a mean over photon energy.", "The lowest plasmon is taken as the first energy at which ε₁ rises through zero with an ε₂ under 2, or under 5 if that zero is sharp. The strongest peak of energy loss can lie far higher. Over 8 eV ε₁ often grazes zero, so the plasmon can be many eV wide, and another zero could have counted. Its energy hasn't been tested against measurement."], "structure": {"cell": {"a": 5.455, "b": 6.98, "c": 3.567}, "sites": [["Pt", "2a", 0, 0, 0], ["Pt", "4f", 0.25, 0.25, 0.5], ["Sb", "2b", 0.5, 0, 0]], "relaxed_in": "r²SCAN", "starting_structure": "a calculated one from the Alexandria database"}, "values": {"unscreened_plasma_energy_of_free_electrons_eV": 4.15, "least_unscreened_plasma_energy_over_polarisations_eV": 4.0, "polarisation_of_plasmon_and_onset": "none, as they are those of the mean ε", "lowest_plasmon_eV": 15.1, "interband_onset_eV": null, "reflectance_percent": {"450 nm": 61, "550 nm": 60, "633 nm": 58, "650 nm": 57}, "permittivity_at_633_nm": {"ε1": 11, "ε2": 32}, "interband_ε2": {"0.5 eV": 27, "0.75 eV": 26, "1 eV": 26, "1.25 eV": 29, "1.5 eV": 31, "2 eV": 33, "3 eV": 19, "5 eV": 11}, "colour_CIELAB": {"L*": 82, "a*": -1, "b*": -1, "C*": 2}, "sunlight_absorbed_by_an_opaque_piece_percent": 42, "daylight_through_a_10_nm_film_percent": 12, "width_of_hyperbolic_range_eV": 0.0, "absorption_of_a_small_sphere_in_water_um2_per_um3": {"400 to 700 nm": 9.6, "700 to 1350 nm": 3.5}, "mean_interband_ε2_from_800_to_2500_nm": 28}, "ground_state": {"method": "r²SCAN", "program": "dft", "energy_above_hull_meV_per_atom": 122, "magnetic_order": "none"}, "notes_on_the_results": {"notes": ["The free electrons' plasma energy is 4.15 eV (4.0 along a, 4.3 along b and 4.2 along c). The mean ε₁ first rises through zero at 0.71 eV, but with an ε₂ of 31 that is too damped to count as a plasmon. The lowest zero that is sharp, or has little loss, is the plasmon at 15.10 eV.", "Up to 8 eV, the mean ε₂ of the transitions between bands has a local peak of 34 at 2.1 eV. It is already over 1 at 0.3 eV, the lowest energy that is looked at, so no onset is given. A clear window, in which it stays under 1 just above the plasmon, is looked for only where the plasmon lies under 5 eV.", "At 633 nm, depending on the polarisation, it reflects 57% along a, 56% along b and 59% along c, a contrast of 3 points.", "The absorption of a small sphere of it in water has no strong, clear peak between 0.5 and 5 eV, but rises to 49 μm² per μm³ by 5 eV. The sphere's plasmon needs ε₁ near −3.5 and a small ε₂.", "From 4.23 eV to 5.04 eV, ε₁ is negative for one polarisation and positive for another, and that is the widest of several such stretches. But to count as hyperbolic it has to be larger in size than ε₂ in both, and no such range is 0.05 eV wide. Within that stretch it comes nearest at 4.68 eV, where ε is 0.88 + 12i along a, −1.1 + 10i along b and −0.34 + 10i along c.", "The remaining notes are on the crystal's structure and ground state.", "Another structure of this formula, one from the Materials Project in space group I4/mmm, lies 43 meV per atom below the crystal."]}, "run_times": {"this_property": ["r²SCAN single point with independent-particle optics (4 atoms, 900 k-points, 225-point k-mesh for the optics, 73 bands, k·p interpolation between the k-points): 36 s on 4 vCPUs (Intel Xeon)."]}}